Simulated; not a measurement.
{"series": "Ions by the loss of O from TaOFₙ, in the gas", "what_changes": "the number of F ligands, n", "about": "These values are gathered from the members' own records, and the series may have further members that aren't given here. A pair of members is compared in the methods that have both. The methods disagree on it if two put it in opposite orders, each by more than any stated margin, and it's otherwise too close to tell if one is within that margin. Signs are counted likewise. A percentage is null where the mean size is within the margin. Agreement between methods doesn't show that they're right.", "quantities": [{"quantity": "the threshold at 0 K of dissociative attachment, with the electron on what is lost, in eV", "methods_and_checks": ["A threshold is the least energy that an electron has to bring for the parts at rest, with no barrier or resonance calculated, and a negative one means that the step gives out energy. Single points in PySCF, in a triple-zeta basis with diffuse functions (quadruple zeta for CCSD(T)), on ωB97X-D3(BJ) structures, with a shared spin–orbit shift and, unless the value is vertical, zero-point energy. A member may never have been made. Each ion has the lowest form that any start reached. Other isomers weren't searched for, and may lie lower. Thresholds of attachment aren't checked against measurements."], "members": [{"member": "e⁻ + TaO → Ta + O⁻", "note": "ωB97M-V is 0.38 eV from CCSD(T) for this value, so the main value is unsure. The spin–orbit shift, which is only rough for a transition metal's ions, is 0.18 eV for this value. Its own record has more doubts.", "ωB97M-V": 6.21, "PBE0-D3(BJ)": 6.39, "r²SCAN-D4": 6.66, "B2GP-PLYP-D3(BJ)": 6.68, "CCSD(T)": 6.59}, {"member": "e⁻ + TaOF → TaF + O⁻", "note": "In ωB97M-V, TaOF is a mixture of spins (⟨S²⟩ is 0.41, against 0.00 for a pure singlet), and no energy is corrected for that. In the reference determinant of CCSD(T), TaF is a mixture of spins (⟨S²⟩ is 2.16, against 2.00 for a pure triplet), which makes CCSD(T) and B2GP-PLYP-D3(BJ) less sure.", "ωB97M-V": 6.2, "PBE0-D3(BJ)": 6.46, "r²SCAN-D4": 6.8, "B2GP-PLYP-D3(BJ)": 6.64, "CCSD(T)": 6.43}, {"member": "e⁻ + TaOF2 → TaF2 + O⁻", "note": "The methods disagree on the spin of TaF2: the doublet is lower in ωB97M-V, by up to 0.05 eV. The relaxed TaF2 is taken as the quartet in every method.", "ωB97M-V": 6.47, "PBE0-D3(BJ)": 6.43, "r²SCAN-D4": 6.64, "B2GP-PLYP-D3(BJ)": 6.77, "CCSD(T)": 6.62}, {"member": "e⁻ + TaOF3 → TaF3 + O⁻", "ωB97M-V": 6.3, "PBE0-D3(BJ)": 6.53, "r²SCAN-D4": 6.76, "B2GP-PLYP-D3(BJ)": 6.7, "CCSD(T)": 6.55}], "agreement": {"margin": 0.05, "all methods": {"on_each_member's_sign": {"agree": 4, "disagree": 0}, "on_each_pair's_order": {"agree": 0, "disagree": 3, "too_close_to_tell": 3}}, "PBE0-D3(BJ) against ωB97M-V": {"on_each_member's_sign": {"agree": 4, "disagree": 0}, "on_each_pair's_order": {"agree": 2, "disagree": 1, "too_close_to_tell": 3}, "mean_difference": 0.157, "mean_absolute_difference_as_percent_of_the_mean_size": 2.8, "mean_absolute_difference_in_changes_between_members_as_percent_of_their_mean_size": 105.6}, "r²SCAN-D4 against ωB97M-V": {"on_each_member's_sign": {"agree": 4, "disagree": 0}, "on_each_pair's_order": {"agree": 1, "disagree": 2, "too_close_to_tell": 3}, "mean_difference": 0.42, "mean_absolute_difference_as_percent_of_the_mean_size": 6.7, "mean_absolute_difference_in_changes_between_members_as_percent_of_their_mean_size": 144.4}, "B2GP-PLYP-D3(BJ) against ωB97M-V": {"on_each_member's_sign": {"agree": 4, "disagree": 0}, "on_each_pair's_order": {"agree": 4, "disagree": 0, "too_close_to_tell": 2}, "mean_difference": 0.402, "mean_absolute_difference_as_percent_of_the_mean_size": 6.4, "mean_absolute_difference_in_changes_between_members_as_percent_of_their_mean_size": 61.1}, "CCSD(T) against ωB97M-V": {"on_each_member's_sign": {"agree": 4, "disagree": 0}, "on_each_pair's_order": {"agree": 3, "disagree": 0, "too_close_to_tell": 3}, "mean_difference": 0.252, "mean_absolute_difference_as_percent_of_the_mean_size": 4.0, "mean_absolute_difference_in_changes_between_members_as_percent_of_their_mean_size": 78.9}}}, {"quantity": "the threshold at 0 K of dissociative ionisation, in eV", "methods_and_checks": ["A threshold is the least energy that an electron has to bring for the parts at rest, with no barrier or resonance calculated, and a negative one means that the step gives out energy. Single points in PySCF, in a triple-zeta basis with diffuse functions (quadruple zeta for CCSD(T)), on ωB97X-D3(BJ) structures, with a shared spin–orbit shift and, unless the value is vertical, zero-point energy. A member may never have been made. Each ion has the lowest form that any start reached. Other isomers weren't searched for, and may lie lower. The check that follows covers only the members that are marked as within it. On 16 measured thresholds of dissociative ionisation (of halomethanes, three hydrides and three carbonyls), ωB97M-V is off by a mean of 0.25 eV (2.1%), which passes the limit of 3% that was set beforehand, as do its trends."], "members": [{"member": "e⁻ + TaO → Ta⁺ + O + 2 e⁻", "note": "CCSD(T) is unsure, since its triples move it by 0.81 eV for this value. One determinant may give only part of the spin–orbit lowering of the free Ta⁺, so thresholds that produce it may be too high.", "ωB97M-V": 15.39, "PBE0-D3(BJ)": 15.16, "r²SCAN-D4": 15.4, "B2GP-PLYP-D3(BJ)": 15.67, "CCSD(T)": 15.62}, {"member": "e⁻ + TaOF → TaF⁺ + O + 2 e⁻", "note": "CCSD(T) is unsure, since its triples move it by 0.63 eV for this value. In ωB97M-V, TaOF is a mixture of spins (⟨S²⟩ is 0.41, against 0.00 for a pure singlet), and no energy is corrected for that.", "ωB97M-V": 15.41, "PBE0-D3(BJ)": 15.27, "r²SCAN-D4": 15.61, "B2GP-PLYP-D3(BJ)": 15.59, "CCSD(T)": 15.54}, {"member": "e⁻ + TaOF2 → TaF2⁺ + O + 2 e⁻", "ωB97M-V": 15.93, "PBE0-D3(BJ)": 15.9, "r²SCAN-D4": 16.16, "B2GP-PLYP-D3(BJ)": 16.18, "CCSD(T)": 16.13}, {"member": "e⁻ + TaOF3 → TaF3⁺ + O + 2 e⁻", "ωB97M-V": 16.06, "PBE0-D3(BJ)": 16.0, "r²SCAN-D4": 16.22, "B2GP-PLYP-D3(BJ)": 16.27, "CCSD(T)": 16.21}], "agreement": {"margin": 0.05, "all methods": {"on_each_member's_sign": {"agree": 4, "disagree": 0}, "on_each_pair's_order": {"agree": 5, "disagree": 1}}, "PBE0-D3(BJ) against ωB97M-V": {"on_each_member's_sign": {"agree": 4, "disagree": 0}, "on_each_pair's_order": {"agree": 5, "disagree": 0, "too_close_to_tell": 1}, "mean_difference": -0.115, "mean_absolute_difference_as_percent_of_the_mean_size": 0.7, "mean_absolute_difference_in_changes_between_members_as_percent_of_their_mean_size": 26.9}, "r²SCAN-D4 against ωB97M-V": {"on_each_member's_sign": {"agree": 4, "disagree": 0}, "on_each_pair's_order": {"agree": 5, "disagree": 0, "too_close_to_tell": 1}, "mean_difference": 0.15, "mean_absolute_difference_as_percent_of_the_mean_size": 1.0, "mean_absolute_difference_in_changes_between_members_as_percent_of_their_mean_size": 27.7}, "B2GP-PLYP-D3(BJ) against ωB97M-V": {"on_each_member's_sign": {"agree": 4, "disagree": 0}, "on_each_pair's_order": {"agree": 5, "disagree": 0, "too_close_to_tell": 1}, "mean_difference": 0.23, "mean_absolute_difference_as_percent_of_the_mean_size": 1.5, "mean_absolute_difference_in_changes_between_members_as_percent_of_their_mean_size": 13.4}, "CCSD(T) against ωB97M-V": {"on_each_member's_sign": {"agree": 4, "disagree": 0}, "on_each_pair's_order": {"agree": 5, "disagree": 0, "too_close_to_tell": 1}, "mean_difference": 0.177, "mean_absolute_difference_as_percent_of_the_mean_size": 1.1, "mean_absolute_difference_in_changes_between_members_as_percent_of_their_mean_size": 13.8}}}, {"quantity": "the threshold at 0 K of dissociative attachment, with the electron on what remains, in eV", "methods_and_checks": ["A threshold is the least energy that an electron has to bring for the parts at rest, with no barrier or resonance calculated, and a negative one means that the step gives out energy. Single points in PySCF, in a triple-zeta basis with diffuse functions (quadruple zeta for CCSD(T)), on ωB97X-D3(BJ) structures, with a shared spin–orbit shift and, unless the value is vertical, zero-point energy. A member may never have been made. Each ion has the lowest form that any start reached. Other isomers weren't searched for, and may lie lower. Thresholds of attachment aren't checked against measurements."], "members": [{"member": "e⁻ + TaO → Ta⁻ + O", "note": "The spin–orbit shift, which is only rough for a transition metal's ions, is 0.13 eV for this value. One determinant may give only part of the spin–orbit lowering of the free Ta⁻, so thresholds that produce it may be too high.", "ωB97M-V": 7.9, "PBE0-D3(BJ)": 7.62, "r²SCAN-D4": 7.93, "B2GP-PLYP-D3(BJ)": 8.26, "CCSD(T)": 8.01}, {"member": "e⁻ + TaOF → TaF⁻ + O", "note": "In ωB97M-V, TaOF is a mixture of spins (⟨S²⟩ is 0.41, against 0.00 for a pure singlet), and no energy is corrected for that.", "ωB97M-V": 7.12, "PBE0-D3(BJ)": 7.12, "r²SCAN-D4": 7.5, "B2GP-PLYP-D3(BJ)": 7.47, "CCSD(T)": 7.26}, {"member": "e⁻ + TaOF2 → TaF2⁻ + O", "note": "The methods disagree on the spin of TaF2⁻: the singlet is lower in r²SCAN-D4, by up to 0.10 eV. The relaxed TaF2⁻ is taken as the triplet in every method.", "ωB97M-V": 6.42, "PBE0-D3(BJ)": 6.59, "r²SCAN-D4": 7.06, "B2GP-PLYP-D3(BJ)": 6.76, "CCSD(T)": 6.56}, {"member": "e⁻ + TaOF3 → TaF3⁻ + O", "ωB97M-V": 7.08, "PBE0-D3(BJ)": 7.16, "r²SCAN-D4": 7.48, "B2GP-PLYP-D3(BJ)": 7.35, "CCSD(T)": 7.17}], "agreement": {"margin": 0.05, "all methods": {"on_each_member's_sign": {"agree": 4, "disagree": 0}, "on_each_pair's_order": {"agree": 5, "disagree": 0, "too_close_to_tell": 1}}, "PBE0-D3(BJ) against ωB97M-V": {"on_each_member's_sign": {"agree": 4, "disagree": 0}, "on_each_pair's_order": {"agree": 5, "disagree": 0, "too_close_to_tell": 1}, "mean_difference": -0.0075, "mean_absolute_difference_as_percent_of_the_mean_size": 1.9, "mean_absolute_difference_in_changes_between_members_as_percent_of_their_mean_size": 31.9}, "r²SCAN-D4 against ωB97M-V": {"on_each_member's_sign": {"agree": 4, "disagree": 0}, "on_each_pair's_order": {"agree": 5, "disagree": 0, "too_close_to_tell": 1}, "mean_difference": 0.362, "mean_absolute_difference_as_percent_of_the_mean_size": 5.1, "mean_absolute_difference_in_changes_between_members_as_percent_of_their_mean_size": 41.3}, "B2GP-PLYP-D3(BJ) against ωB97M-V": {"on_each_member's_sign": {"agree": 4, "disagree": 0}, "on_each_pair's_order": {"agree": 5, "disagree": 0, "too_close_to_tell": 1}, "mean_difference": 0.33, "mean_absolute_difference_as_percent_of_the_mean_size": 4.6, "mean_absolute_difference_in_changes_between_members_as_percent_of_their_mean_size": 6.2}, "CCSD(T) against ωB97M-V": {"on_each_member's_sign": {"agree": 4, "disagree": 0}, "on_each_pair's_order": {"agree": 5, "disagree": 0, "too_close_to_tell": 1}, "mean_difference": 0.12, "mean_absolute_difference_as_percent_of_the_mean_size": 1.7, "mean_absolute_difference_in_changes_between_members_as_percent_of_their_mean_size": 4.0}}}]}